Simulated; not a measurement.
{"material": "amorphous SiO₂/largely crystalline HfO₂ with an oxide layer of 75% Al and 25% Ge", "family": "dipole layers between amorphous silica and largely crystalline hafnia", "design": {"dopant": "Ge", "codopant": "Al", "share": 75}, "added_cations_1e14_per_cm2": {"Al": 5.44, "Ge": 1.81}, "method": "Learned potentials made this structure. NEP89 quenched the two films, and PET-MAD relaxed them, and then, with every mass set to 25 u, melted the middle of the stack at 5000 K, held it at 3200 K for 4.5 ps, cooled it to 1400 K in 9 ps and then to 100 K, and relaxed it. r²SCAN at 500 eV (PAW, Γ point, dipole correction) then relaxed it for up to 12 steps, towards 0.12 eV/Å. Atoms tagged 0 stayed where the potentials put them, and those tagged 2 moved as one body. The undoped stacks' and crystalline oxides' values were calculated beforehand in the DFT code, with the same PAW files. A threshold shift is the vacuum step of a blank, which is the same stack with a layer of HfO₂, less this stack's.", "check_against_measurements": "This method missed its check: for six elements, differences between mean shifts were 0.32 V off, where 0.25 was allowed and predicting no change gives 0.44. That supports a large change's direction, and not its size. The other quantities are unchecked. Measured with Al alone, in other stacks: +40 mV for each 10¹⁴/cm² (Suarez-Segovia et al., IEEE Electron Device Letters), and +0.12 V for 0.56 nm of its oxide (Zheng et al., IEEE Transactions on Electron Devices, 2022). No measured shift was compared for Ge.", "limits": "There is no silicon channel, gate metal or fixed charge, and the layer was put at the interface by hand. The potentials have no explicit long-range electrostatics. PET-MAD's energies favour large dipoles more than r²SCAN's do, so it probably exaggerates differences between layers. The slab's free faces can set its gap. The melt's height is fixed by an assumed volume for each oxide, which the added thickness mostly repeats.", "note": "This is one small glass. Its step scatters from glass to glass by 0.6 to 1.2 V, depending on the layer, so only the mean of many is a prediction. A state's shares are as the DFT code divides it among the atoms, and another division would give other shares.", "zero_of_the_shifts": "The blank only adds HfO₂ to HfO₂, which should shift nothing, yet its vacuum step lies 0.26 ± 0.05 V from that of the stack with no layer, for an unknown cause. So the zero of these shifts is unsure by about that much, and those from the blank were mostly more negative than the measured ones.", "threshold_shift_of_all_cells_V": {"mean": 0.224, "standard_error": 0.083, "cells": 125, "mean_from_the_stack_with_no_layer": 0.476}, "r2SCAN": {"vacuum_step_hafnia_less_silica_eV": -1.135, "slab_gap_eV": 3.703, "highest_filled_state_shares": {"Si": 0.03, "O": 0.95, "Hf": 0.01, "Al": 0.01, "Ge": 0.0}, "lowest_empty_state_shares": {"Si": 0.0, "O": 0.39, "Hf": 0.6, "Al": 0.01, "Ge": 0.0}, "threshold_shift_V": 0.738, "largest_force_left_eV_per_angstrom": 0.046, "dopants": {"Al": {"effective_coordination_number": 4.01, "oxygen_bond_angstrom": 1.793, "share_of_its_oxygens_on_Si": 0.43, "share_of_its_oxygens_on_Hf": 0.52}, "Ge": {"effective_coordination_number": 3.91, "oxygen_bond_angstrom": 1.78, "share_of_its_oxygens_on_Si": 0.25, "share_of_its_oxygens_on_Hf": 0.5}}, "Si_O_Si_bridges": 42, "oxygens_on_one_Si": 12, "O_O_bonds": 0}, "structure_from_the_learned_potentials": {"cell_angstrom": [10.5, 10.5, 30.0], "elements": "Si O O Si Si Si Si O O Si Si O Si O O O O O O Si O O Si O O O O Si O Si O Si O O O O O O Si O O O Si O Si O Si Si O Si O Si Si O O Si O O O O O O O Si O Si O O O O O O O O O O Hf O O O O O O Hf Hf O Hf Hf Hf Hf O Hf O O Hf Hf Hf O O O O O O Hf Hf O O O O O O O Hf O O Hf O O O O O Hf O Hf O O O O O O O Hf O Hf O Hf Hf O O O Hf O Hf Hf Al O Ge O O Al Al O O O Al O Ge O Al O O O O O Al", "tags": "111001111100101010001101100110101000101010111000011100101001101101110101111211211211111112111211211121221121112122111221211122121221121121112211111111111111111111111", "positions_angstrom": [[8.322, 2.506, 12.218], [3.865, 4.025, 11.029], [2.811, 7.398, 15.963], [3.596, 3.694, 6.834], [5.059, 10.08, 8.653], [4.534, 4.23, 12.527], [2.323, 7.755, 11.374], [8.143, 0.935, 11.832], [9.915, 2.73, 12.023], [0.218, 8.522, 13.202], [6.963, 6.134, 8.421], [6.933, 4.547, 8.711], [9.112, 10.244, 11.241], [4.485, 0.013, 5.443], [5.477, 5.6, 12.432], [4.47, 0.942, 7.957], [1.316, 3.1, 13.824], [0.477, 1.61, 8.1], [4.698, 9.013, 7.506], [1.615, 8.083, 7.292], [3.608, 7.499, 12.336], [10.352, 5.85, 9.534], [4.222, 6.594, 6.786], [1.139, 4.744, 11.671], [7.648, 3.475, 11.106], [10.227, 4.294, 7.443], [6.672, 10.283, 8.82], [3.453, 0.097, 11.042], [5.335, 7.668, 14.408], [5.058, 1.201, 6.44], [3.625, 4.645, 13.785], [3.952, 9.093, 6.042], [10.025, 0.12, 9.963], [4.401, 7.62, 5.506], [2.312, 8.982, 6.083], [0.42, 6.954, 7.22], [0.873, 7.538, 12.118], [8.428, 6.353, 7.718], [4.094, 2.924, 9.836], [5.656, 6.439, 7.529], [9.977, 9.79, 12.558], [4.059, 3.789, 8.381], [2.054, 8.759, 15.627], [3.216, 1.559, 10.256], [7.074, 3.197, 9.598], [4.502, 2.638, 5.99], [7.608, 0.792, 7.921], [0.862, 3.185, 7.918], [8.03, 2.126, 8.792], [7.482, 7.628, 11.123], [6.835, 10.022, 18.64], [1.231, 5.24, 10.158], [9.959, 5.845, 7.959], [2.048, 3.235, 6.817], [8.231, 9.003, 10.768], [10.395, 0.1, 8.354], [6.887, 7.008, 9.759], [1.39, 3.783, 9.344], [3.802, 5.15, 6.185], [4.556, 9.811, 10.127], [3.885, 0.377, 12.549], [8.996, 0.065, 7.492], [0.628, 8.783, 16.588], [5.118, 7.146, 12.806], [0.916, 9.347, 8.093], [0.428, 3.775, 12.698], [5.657, 2.472, 9.851], [2.31, 9.368, 10.996], [6.688, 1.162, 6.605], [2.25, 6.547, 10.25], [2.917, 7.122, 7.701], [8.487, 6.647, 11.887], [3.53, 7.624, 20.987], [7.851, 2.78, 13.818], [9.264, 10.09, 19.768], [6.76, 0.256, 24.557], [5.925, 3.574, 17.71], [4.35, 7.416, 18.427], [8.69, 6.032, 22.917], [9.633, 5.402, 19.798], [1.399, 8.949, 14.169], [9.954, 3.992, 22.175], [5.466, 8.597, 16.699], [4.86, 9.458, 18.721], [8.127, 8.527, 19.075], [7.536, 5.677, 14.399], [8.005, 1.223, 18.875], [5.269, 6.253, 19.924], [0.164, 2.377, 21.089], [5.287, 5.832, 23.426], [9.001, 7.692, 20.751], [5.689, 2.165, 21.549], [8.856, 7.419, 17.579], [3.6, 9.424, 23.385], [3.108, 1.508, 19.147], [10.289, 5.894, 21.582], [7.626, 7.61, 22.211], [3.962, 0.015, 20.381], [9.36, 0.259, 17.404], [6.455, 2.387, 19.518], [6.672, 4.834, 24.4], [7.92, 4.3, 16.731], [0.392, 7.533, 22.681], [5.52, 9.875, 23.366], [2.377, 7.496, 19.279], [5.263, 2.827, 12.895], [7.434, 2.699, 22.467], [6.428, 8.024, 20.077], [6.251, 6.069, 21.685], [3.482, 5.279, 19.704], [2.012, 2.495, 22.302], [5.787, 3.488, 15.57], [2.764, 0.567, 22.129], [6.085, 7.903, 23.537], [1.811, 1.181, 17.52], [0.673, 10.151, 18.402], [4.039, 2.58, 20.523], [6.405, 0.288, 21.749], [4.646, 4.119, 22.403], [9.697, 7.634, 14.196], [3.533, 6.564, 23.929], [2.931, 4.066, 21.409], [0.238, 3.821, 17.57], [8.368, 0.901, 15.752], [8.568, 9.29, 22.828], [9.912, 0.824, 22.272], [3.767, 2.082, 15.144], [8.924, 2.419, 24.506], [0.756, 8.542, 19.858], [1.86, 5.658, 21.894], [4.48, 1.31, 22.953], [9.405, 5.248, 17.862], [9.362, 2.38, 19.667], [8.202, 0.948, 23.387], [6.408, 5.144, 18.833], [10.224, 9.327, 21.59], [8.326, 4.075, 23.602], [1.686, 3.296, 19.795], [1.362, 0.739, 20.192], [4.413, 0.646, 17.762], [2.483, 7.691, 22.684], [1.478, 9.622, 22.433], [2.191, 4.399, 18.098], [0.382, 3.852, 15.447], [4.691, 1.378, 13.732], [4.557, 5.31, 16.623], [6.164, 9.143, 15.141], [2.645, 9.292, 18.393], [3.061, 9.972, 15.679], [9.821, 7.608, 16.047], [3.252, 0.992, 16.389], [7.244, 1.84, 17.083], [9.803, 2.16, 15.481], [10.196, 5.861, 16.061], [4.435, 7.062, 16.487], [2.264, 4.112, 16.106], [7.316, 4.095, 14.996], [10.0, 4.772, 13.667], [8.916, 6.151, 13.454], [1.31, 6.161, 18.327], [7.915, 9.337, 15.436], [6.224, 8.056, 12.063], [3.92, 3.109, 17.961], [5.919, 0.298, 14.592], [3.915, 3.979, 15.361]]}, "structure_after_r2SCAN": {"cell_angstrom": [10.5, 10.5, 30.0], "elements": "Si O O Si Si Si Si O O Si Si O Si O O O O O O Si O O Si O O O O Si O Si O Si O O O O O O Si O O O Si O Si O Si Si O Si O Si Si O O Si O O O O O O O Si O Si O O O O O O O O O O Hf O O O O O O Hf Hf O Hf Hf Hf Hf O Hf O O Hf Hf Hf O O O O O O Hf Hf O O O O O O O Hf O O Hf O O O O O Hf O Hf O O O O O O O Hf O Hf O Hf Hf O O O Hf O Hf Hf Al O Ge O O Al Al O O O Al O Ge O Al O O O O O Al", "tags": "111001111100101010001101100110101000101010111000011100101001101101110101111211211211111112111211211121221121112122111221211122121221121121112211111111111111111111111", "positions_angstrom": [[8.279, 2.447, 12.161], [3.801, 3.989, 10.992], [2.729, 7.284, 15.871], [3.596, 3.694, 6.834], [5.059, 10.08, 8.653], [4.474, 4.186, 12.477], [2.273, 7.751, 11.303], [8.071, 0.885, 11.771], [9.872, 2.65, 11.93], [0.136, 8.448, 13.127], [6.963, 6.134, 8.421], [6.933, 4.547, 8.711], [9.066, 10.206, 11.207], [4.485, 0.013, 5.443], [5.395, 5.566, 12.356], [4.47, 0.942, 7.957], [1.26, 3.007, 13.729], [0.477, 1.61, 8.1], [4.698, 9.013, 7.506], [1.615, 8.083, 7.292], [3.548, 7.5, 12.28], [10.33, 5.842, 9.537], [4.222, 6.594, 6.786], [1.094, 4.728, 11.654], [7.616, 3.468, 11.095], [10.227, 4.294, 7.443], [6.672, 10.283, 8.82], [3.41, 0.08, 10.997], [5.234, 7.579, 14.356], [5.058, 1.201, 6.44], [3.562, 4.591, 13.732], [3.952, 9.093, 6.042], [10.01, 0.098, 9.959], [4.401, 7.62, 5.506], [2.312, 8.982, 6.083], [0.42, 6.954, 7.22], [0.803, 7.527, 12.0], [8.428, 6.353, 7.718], [4.076, 2.897, 9.806], [5.656, 6.439, 7.529], [9.893, 9.748, 12.55], [4.059, 3.789, 8.381], [1.981, 8.649, 15.538], [3.187, 1.538, 10.208], [7.058, 3.192, 9.582], [4.502, 2.638, 5.99], [7.608, 0.792, 7.921], [0.862, 3.185, 7.918], [8.03, 2.126, 8.792], [7.434, 7.602, 11.104], [6.744, 9.87, 18.547], [1.212, 5.231, 10.145], [9.959, 5.845, 7.959], [2.048, 3.235, 6.817], [8.206, 8.954, 10.73], [10.395, 0.1, 8.354], [6.818, 7.008, 9.746], [1.39, 3.783, 9.344], [3.802, 5.15, 6.185], [4.551, 9.804, 10.124], [3.812, 0.343, 12.511], [8.996, 0.065, 7.492], [0.549, 8.659, 16.492], [5.047, 7.104, 12.743], [0.916, 9.347, 8.093], [0.374, 3.7, 12.615], [5.643, 2.462, 9.838], [2.27, 9.354, 10.911], [6.688, 1.162, 6.605], [2.241, 6.52, 10.207], [2.917, 7.122, 7.701], [8.426, 6.587, 11.834], [3.4, 7.472, 20.875], [7.792, 2.691, 13.756], [9.152, 9.939, 19.659], [6.643, 0.094, 24.447], [5.837, 3.41, 17.619], [4.252, 7.287, 18.323], [8.573, 5.87, 22.807], [9.531, 5.264, 19.694], [1.328, 8.858, 14.085], [9.837, 3.83, 22.065], [5.384, 8.489, 16.617], [4.767, 9.328, 18.588], [8.034, 8.371, 18.979], [7.449, 5.581, 14.323], [7.909, 1.067, 18.755], [5.164, 6.104, 19.806], [0.05, 2.219, 20.986], [5.171, 5.671, 23.316], [8.9, 7.537, 20.656], [5.572, 2.003, 21.436], [8.772, 7.29, 17.476], [3.484, 9.262, 23.275], [3.01, 1.355, 19.036], [10.174, 5.734, 21.485], [7.51, 7.449, 22.1], [3.872, -0.138, 20.26], [9.266, 0.122, 17.284], [6.34, 2.21, 19.41], [6.556, 4.672, 24.29], [7.828, 4.193, 16.648], [0.276, 7.371, 22.57], [5.403, 9.713, 23.256], [2.268, 7.368, 19.156], [5.21, 2.785, 12.839], [7.317, 2.537, 22.357], [6.346, 7.85, 19.98], [6.115, 5.912, 21.576], [3.379, 5.124, 19.61], [1.895, 2.334, 22.191], [5.704, 3.371, 15.481], [2.648, 0.405, 22.019], [5.969, 7.741, 23.427], [1.707, 1.053, 17.407], [0.569, 10.024, 18.282], [3.91, 2.406, 20.435], [6.289, 0.126, 21.639], [4.529, 3.957, 22.293], [9.639, 7.528, 14.115], [3.417, 6.402, 23.818], [2.815, 3.907, 21.308], [0.144, 3.685, 17.464], [8.295, 0.788, 15.629], [8.452, 9.128, 22.718], [9.796, 0.662, 22.162], [3.676, 2.0, 15.061], [8.808, 2.258, 24.396], [0.647, 8.404, 19.732], [1.744, 5.496, 21.784], [4.364, 1.148, 22.843], [9.325, 5.118, 17.76], [9.252, 2.228, 19.562], [8.086, 0.786, 23.277], [6.307, 4.97, 18.756], [10.11, 9.168, 21.486], [8.21, 3.913, 23.492], [1.569, 3.145, 19.694], [1.271, 0.59, 20.09], [4.311, 0.517, 17.642], [2.367, 7.529, 22.574], [1.362, 9.46, 22.323], [2.09, 4.256, 18.011], [0.31, 3.726, 15.349], [4.64, 1.334, 13.674], [4.477, 5.2, 16.538], [6.073, 9.06, 15.061], [2.536, 9.167, 18.276], [2.991, 9.86, 15.586], [9.752, 7.476, 15.957], [3.147, 0.889, 16.276], [7.178, 1.725, 16.975], [9.744, 2.018, 15.37], [10.114, 5.737, 15.96], [4.359, 6.948, 16.371], [2.183, 4.0, 16.023], [7.231, 3.998, 14.92], [9.911, 4.663, 13.582], [8.837, 6.05, 13.388], [1.213, 6.026, 18.209], [7.824, 9.224, 15.315], [6.187, 8.026, 12.063], [3.828, 2.973, 17.868], [5.845, 0.227, 14.538], [3.836, 3.892, 15.294]]}, "run_times": ["melt and quench of 2 cells with the learned potential PET-MAD, 64 runs (165 atoms): 2,256 to 6,742 s each on 4 vCPUs (AMD EPYC, Intel Xeon).", "r²SCAN relaxation, 128 runs (165 atoms): 96 to 715 s each on 16 vCPUs (AMD EPYC, Intel Xeon).", "HSE06 single point, 4 runs (165 atoms): 383 to 537 s each on 16 vCPUs (AMD EPYC)."]}